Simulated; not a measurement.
{"formula": "SrSi", "space_group": "Cmcm", "property": "plasma frequency and Fermi velocity", "method": {"name": "r²SCAN", "program": "The DFT code and BoltzTraP2 26.3.1", "known_error": "In our tests on 28 metals, its plasma frequencies missed the measured ones by 13% in the median and were mostly too high, most of all in the magnets Fe and FeSn, at 1.7 and 2.6 times the measured."}, "notes": ["BoltzTraP2 interpolated the bands from 316 irreducible k-points. The sums over the Fermi surface are at 300 K, without spin–orbit coupling. The plasma frequency is Drude's, unscreened. All electrons are taken to have one mean free path λ, which isn't calculated. Correlations that make electrons heavier are left out."], "values": {"plasma_frequency_eV": 2.27, "rms_fermi_velocity_1e5_m_per_s": 4.45, "resistivity_times_mean_free_path_1e-16_ohm_m2": 45.2, "lowest_plasma_frequency_eV": 1.39, "highest_plasma_frequency_eV": 3.0, "resistivity_times_mean_free_path_along_best_axis_1e-16_ohm_m2": 27.9, "resistivity_times_mean_free_path_along_worst_axis_1e-16_ohm_m2": 95.3}, "structure": {"cell": {"a": 4.825, "b": 11.32, "c": 4.054}, "sites": [["Sr", "4c", 0, 0.1385, 0.25], ["Si", "4c", 0, 0.4363, 0.25]], "relaxed_in": "r²SCAN", "starting_structure": "a measured one from the Crystallography Open Database"}, "ground_state": {"method": "r²SCAN", "program": "dft", "energy_above_hull_meV_per_atom": 0, "magnetic_order": "none"}, "notes_on_the_results": {"notes": ["The plasma frequency is 3.00 eV along c, 2.12 along a and 1.39 along b, with a root mean square of 2.27.", "The resistivity times λ is 27.9 × 10⁻¹⁶ Ω m² along c, 50.1 along a and 95.3 along b, with a harmonic mean of 45.2."]}, "run_times": {"this_property": ["r²SCAN single point with band energies, 3 runs (4 atoms, 384 k-points): from 9 s (bands at 320 k-points) to 15 s (bands at 316 k-points) on 4 vCPUs, summing to 34 s.", "BoltzTraP2, band interpolation and Boltzmann transport, 2 runs (4 atoms, 3 bands): 3 s (126 irreducible k-points) and 3 s (316 irreducible k-points) on 4 vCPUs (Intel Xeon).", "Together these used 2.7 vCPU-minutes."]}}